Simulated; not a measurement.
{"property": "hyperfine couplings of a paramagnetic defect, as ESR and ENDOR would see them", "host": "hafnon, HfSiO₄", "formula": "HfSiO4", "defect": "Al on a site of Si next to Al on a site of Si", "symbol": "Al_Si–Al_Si", "charge": -1, "spin_S": "1/2", "method": "Every coupling is calculated by DFT, and not measured, in the plane-wave PAW program VASP 6.6.1 (a patched build), with the tensors as in Szász, Hornos, Marsman and Gali (Phys. Rev. B 88, 075202). Each is under its method's name: the screened hybrid HSE06; DD-PBE0, an unscreened hybrid with a share of 1/ε∞ = 0.269 of exact exchange (with ε∞ from r²SCAN in our DFT code); the meta-GGA r²SCAN; or the GGA PBEsol. With less exact exchange a trapped carrier tends to spread further. The cell has 180 sites, on r²SCAN's lattice from our DFT code, with the Γ point alone, a cutoff of 400 eV and the PAW files Al_GW, Hf_sv, O and Si_GW. The starting structure and the spin came from an earlier search over sites, shapes and spins, in r²SCAN and HSE06 in our DFT code. HSE06 relaxed it at that spin, aiming at forces under 0.05 eV/Å. Each method was then made self-consistent at that one structure and spin, from HSE06's orbitals. The contact term includes VASP's perturbative term for the core's polarisation at O, which VASP finds with a GGA's potential in every method. It leaves out the frozen core's polarisation at Al, Hf and Si. No quadrupole coupling is given for Hf, as the field gradient there depends too much on the PAW file or on spin–orbit coupling. The calculation is scalar-relativistic, with no spin–orbit coupling, and so has no g shift and no orbital term. It has no vibrations either. Nuclear spins, moments and abundances are from EasySpin's table, after Stone (IAEA INDC(NDS)-0658 and 0650).", "lab_check": "For nuclei other than transition-metal guests' own, the method passed its check against 73 measured couplings of 45 centres: HSE06's median error in a coupling's size was 7%, with 65 within 30%. DD-PBE0's was 7%, r²SCAN's 10% and PBEsol's 19%. HSE06's median error in 16 measured quadrupole couplings' sizes was 8%, and 58 of 71 centres had the point group of their source's model. Signs weren't checked, and many of the measured values were read from abstracts or from others' tables. Another 8 measured centres have no finished calculation.", "known_error": "In tests in HSE06 on a few centres, the largest coupling of the atom with the most spin changed by up to 7% in a cell twice as large (5 centres, in SiC, AlN, Si₃N₄ and HfO₂), by up to 3% with a higher cutoff and finer grids (9 centres), and by under 1% when relaxed further (10). In the first two of those tests, weaker couplings changed by up to 11% and 6%. All of those were at the Γ point. For five more centres in smaller cells of InGaZnO₄, In₂O₃ and ZnO, three of them at a mean-value point, the higher cutoff and finer grids changed none by over 4%. In narrower gaps the spin reaches further, and the errors are larger: for Se⁺ in Si, in PBEsol, 512 sites on a mesh changed the nearest Si's coupling by about 20%, and a weaker one by over a factor of two. Each PAW file was tested on a few small radicals or free ions, against all-electron X2C in PySCF in the same functional, with the coupling's operator by our own code. Each isotope below has VASP's error in a for the worst test with s-like spin, and for the worst with pure p or d spin, whose a comes from polarisation alone, where there was such a test. Those errors are percentages of the all-electron HSE06 value, and a positive one lies on the side away from zero. With p or d spin, much of r²SCAN's and PBEsol's difference from HSE06 in a is this error in the core's treatment, so b and the atoms' spins compare the functionals more fairly. The field gradients weren't tested in that way. Quadrupole couplings of B, Zn, Ga, Ge and In may be somewhat off. Searching 61 defects again, with three times the random moves, found a lower state at 7 of their 183 stable charges (4%).", "definitions": "Couplings are for H = S·A·I, with the state's whole spin S, and include the sign of the isotope's magnetic moment. The isotropic part a is the contact term. The axial part b is half of the dipolar principal value of largest size, so an axial tensor has a + 2b along its axis and a − b across it. At g = 2, 28.0 MHz splits a line by 1 mT. Vzz is the electric field gradient's principal value of largest size, and η is |Vxx − Vyy|/|Vzz|. In the methods other than HSE06, b and Vzz are from the principal values whose axes lie nearest to HSE06's. An atom's spin is the net spin, in electrons, of all the space that is nearer to it than to any other atom, so a vacancy's is shared among its neighbours. The parts by angular momentum are those within its PAW sphere, which misses much of a diffuse orbital and can take in some of a neighbour's. Places are in Å from the defect's middle. They and the axes are in the Cartesian frame of the primitive cell below. A small v is a vacancy.", "notes": ["In the search this charge was never the lowest, at any Fermi level in the gap, so it would be seen only out of equilibrium, as after light or irradiation.", "The quadrupole coupling of Al may be somewhat too small, through its PAW file."], "structure_in_HSE06": {"in_words": "One Al lies on a 4-fold site of Si, with 4 O at 1.70 to 1.81 Å. One Al lies on a 4-fold site of Si, with 4 O at 1.72 to 1.73 Å. Those two atoms are 3.70 Å apart.", "atoms_as_element_x_y_z_spin": ["Al 0.00 -1.71 0.71 -0.01", "Al 0.00 1.71 -0.71 0.00", "O -1.27 -1.58 -0.41 0.02", "O 1.27 -1.58 -0.41 0.02", "O 0.00 -2.83 1.99 0.02", "O 0.00 0.48 -1.92 0.00", "O 0.00 2.98 -1.88 0.00", "O 1.25 1.71 0.49 0.04", "O -1.25 1.71 0.49 0.04", "O 0.00 -0.32 1.88 0.81", "Hf 0.00 -1.53 -2.24 0.00"]}, "spin_on_all_atoms_by_element": {"HSE06": {"Al": -0.01, "Hf": -0.02, "O": 1.03, "Si": 0.0}, "DD-PBE0": {"Al": -0.01, "Hf": -0.02, "O": 1.03, "Si": 0.0}, "r²SCAN": {"Al": -0.01, "Hf": -0.03, "O": 1.04, "Si": 0.0}, "PBEsol": {"Al": -0.01, "Hf": -0.03, "O": 1.04, "Si": 0.0}}, "isotopes": {"²⁷Al": {"I": "5/2", "γ/2π_MHz/T": 11.103, "Q_barn": 0.1466, "natural_abundance_percent": 100.0, "tests_on_radicals": {"with s-like spin": {"all_electron_a_in_HSE06_MHz": 640, "VASP's_error_percent": {"HSE06": -1, "r²SCAN": -5, "PBEsol": 0}}, "with pure p spin": {"all_electron_a_in_HSE06_MHz": -118, "VASP's_error_percent": {"HSE06": 4, "r²SCAN": 11, "PBEsol": -4}}, "VASP's_error_in_b_in_HSE06_percent": 0}}, "¹⁷O": {"I": "5/2", "γ/2π_MHz/T": -5.774, "Q_barn": -0.0256, "natural_abundance_percent": 0.038, "tests_on_radicals": {"with s-like spin": {"all_electron_a_in_HSE06_MHz": -275, "VASP's_error_percent": {"HSE06": 3, "r²SCAN": 15, "PBEsol": 6}}, "with pure p spin": {"all_electron_a_in_HSE06_MHz": -58.8, "VASP's_error_percent": {"HSE06": 5, "r²SCAN": 69, "PBEsol": 19}}, "VASP's_error_in_b_in_HSE06_percent": 2}}, "¹⁷⁷Hf": {"I": "7/2", "γ/2π_MHz/T": 1.728, "Q_barn": 3.37, "natural_abundance_percent": 18.6, "tests_on_radicals": {"with pure d spin": "none", "with s-like spin": {"all_electron_a_in_HSE06_MHz": 511, "VASP's_error_percent": {"HSE06": 10, "r²SCAN": 10, "PBEsol": 12}}, "VASP's_error_in_b_in_HSE06_percent": -7}}, "²⁹Si": {"I": "1/2", "γ/2π_MHz/T": -8.465, "natural_abundance_percent": 4.6832, "tests_on_radicals": {"with s-like spin": {"all_electron_a_in_HSE06_MHz": -416, "VASP's_error_percent": {"HSE06": 1, "r²SCAN": -5, "PBEsol": 2}}, "with pure p spin": {"all_electron_a_in_HSE06_MHz": -145, "VASP's_error_percent": {"HSE06": 3, "r²SCAN": -15, "PBEsol": 8}}, "VASP's_error_in_b_in_HSE06_percent": -1}}}, "about_the_shells": "No symmetry was imposed on the runs. The approximate point group has those of the crystal's operations that keep the nearby atoms within 0.07 Å (0.2 Å in a flexible network, if its bonds match), and the main spins and their couplings within 15%, in HSE06 or on a mesh if one was run. Spins and tensors are averaged over it, since the supercell and its k-point often have less symmetry than the defect. Where they split like nuclei by more than that, the group found is too low. A shell is the nuclei of one element that lie about as far from the defect's middle and whose principal values match within about 5% of the largest, by symmetry or by chance. Its values are their mean, and its place, neighbours and axis are those of one of them. Only the defect's own atoms, those with the most spin and the most strongly coupled are given, and none that lies nearly as close to the defect's image in the next cell. The values are for one frozen structure, whose spin can be gathered on fewer atoms than ESR finds. A real centre that hops or tunnels between like distortions shows their average, and one on another of the host's sites may differ.", "approximate_point_group": "Cs", "shells": [{"nucleus": "²⁷Al", "count": 1, "role": "the defect's own", "place_Å": "0.00 -1.71 0.71", "from_the_nearest_atom_with_the_most_spin_Å": 1.81, "neighbours": "4 O at 1.70 to 1.81 Å", "spin_on_each_atom": {"HSE06": -0.005, "DD-PBE0": -0.005, "r²SCAN": -0.008, "PBEsol": -0.005}, "spin_in_its_sphere_in_HSE06": {"s": -0.003, "p": -0.006}, "isotropic_a_MHz": {"HSE06": -21.3, "DD-PBE0": -21.4, "r²SCAN": -21.2, "PBEsol": -16.9}, "axial_b_MHz": {"HSE06": 1.4, "DD-PBE0": 1.43, "r²SCAN": 1.0, "PBEsol": 0.73}, "principal_values_in_HSE06_MHz": [-23.2, -22.3, -18.5], "axis_of_b_in_HSE06": "0.00 0.66 0.75", "quadrupole_coupling_eQVzz/h_MHz": {"HSE06": 13.3, "DD-PBE0": 13.5, "r²SCAN": 11.7, "PBEsol": 10.9}, "η_in_HSE06": 0.9}, {"nucleus": "²⁷Al", "count": 1, "role": "the defect's own", "place_Å": "0.00 1.71 -0.71", "from_the_nearest_atom_with_the_most_spin_Å": 3.29, "neighbours": "4 O at 1.72 to 1.73 Å", "spin_on_each_atom": {"HSE06": -0.001, "DD-PBE0": -0.001, "r²SCAN": -0.002, "PBEsol": -0.002}, "spin_in_its_sphere_in_HSE06": {"p": -0.001}, "isotropic_a_MHz": {"HSE06": -3.17, "DD-PBE0": -2.9, "r²SCAN": -6.17, "PBEsol": -6.5}, "axial_b_MHz": {"HSE06": 0.41, "DD-PBE0": 0.42, "r²SCAN": 0.35, "PBEsol": 0.28}, "principal_values_in_HSE06_MHz": [-3.81, -3.37, -2.35], "axis_of_b_in_HSE06": "0.00 -0.50 0.87", "quadrupole_coupling_eQVzz/h_MHz": {"HSE06": -9.71, "DD-PBE0": -9.74, "r²SCAN": -9.24, "PBEsol": -9.47}, "η_in_HSE06": 0.12}, {"nucleus": "¹⁷O", "count": 1, "role": "the one with the most spin in HSE06", "place_Å": "0.00 -0.32 1.88", "neighbours": "1 Al at 1.81 Å and 2 Hf at 2.19 to 2.33 Å", "spin_on_each_atom": {"HSE06": 0.811, "DD-PBE0": 0.833, "r²SCAN": 0.624, "PBEsol": 0.458}, "spin_in_its_sphere_in_HSE06": {"s": 0.012, "p": 0.648}, "isotropic_a_MHz": {"HSE06": -46.3, "DD-PBE0": -47.7, "r²SCAN": -73.6, "PBEsol": -16.8}, "core's_part_of_a_in_HSE06_MHz": 102, "axial_b_MHz": {"HSE06": -121, "DD-PBE0": -124, "r²SCAN": -94.3, "PBEsol": -67.0}, "principal_values_in_HSE06_MHz": [-289, 75.9, 73.9], "axis_of_b_in_HSE06": "1.00 0.00 0.00", "quadrupole_coupling_eQVzz/h_MHz": {"HSE06": -13.9, "DD-PBE0": -14.4, "r²SCAN": -10.2, "PBEsol": -6.46}, "η_in_HSE06": 0.16}, {"nucleus": "¹⁷O", "count": 2, "place_Å": "-1.25 1.71 0.49", "from_the_nearest_atom_with_the_most_spin_Å": 2.75, "neighbours": "1 Al at 1.73 Å and 2 Hf at 2.04 to 2.18 Å", "spin_on_each_atom": {"HSE06": 0.04, "DD-PBE0": 0.035, "r²SCAN": 0.069, "PBEsol": 0.077}, "spin_in_its_sphere_in_HSE06": {"s": 0.001, "p": 0.036}, "isotropic_a_MHz": {"HSE06": -5.01, "DD-PBE0": -4.91, "r²SCAN": -8.98, "PBEsol": -3.86}, "core's_part_of_a_in_HSE06_MHz": 5.81, "axial_b_MHz": {"HSE06": -7.13, "DD-PBE0": -6.41, "r²SCAN": -11.3, "PBEsol": -11.9}, "principal_values_in_HSE06_MHz": [-19.3, 2.27, 1.98], "axis_of_b_in_HSE06": "-0.22 0.90 -0.37", "quadrupole_coupling_eQVzz/h_MHz": {"HSE06": -0.9, "DD-PBE0": -0.92, "r²SCAN": -0.69, "PBEsol": -0.55}, "η_in_HSE06": 0.84}, {"nucleus": "¹⁷⁷Hf", "count": 1, "place_Å": "0.00 1.82 2.28", "from_the_nearest_atom_with_the_most_spin_Å": 2.19, "neighbours": "8 O at 2.07 to 2.32 Å", "spin_on_each_atom": {"HSE06": -0.011, "DD-PBE0": -0.011, "r²SCAN": -0.012, "PBEsol": -0.009}, "spin_in_its_sphere_in_HSE06": {"p": -0.001, "d": -0.011}, "isotropic_a_MHz": {"HSE06": -15.4, "DD-PBE0": -15.5, "r²SCAN": -14.2, "PBEsol": -11.0}, "axial_b_MHz": {"HSE06": -0.75, "DD-PBE0": -0.79, "r²SCAN": -0.6, "PBEsol": -0.39}, "principal_values_in_HSE06_MHz": [-16.9, -14.9, -14.4], "axis_of_b_in_HSE06": "0.00 0.97 0.25"}, {"nucleus": "¹⁷O", "count": 2, "place_Å": "-2.06 -1.52 3.33", "from_the_nearest_atom_with_the_most_spin_Å": 2.79, "neighbours": "1 Si at 1.63 Å and 2 Hf at 2.11 to 2.30 Å", "spin_on_each_atom": {"HSE06": 0.027, "DD-PBE0": 0.026, "r²SCAN": 0.034, "PBEsol": 0.035}, "spin_in_its_sphere_in_HSE06": {"s": 0.001, "p": 0.025}, "isotropic_a_MHz": {"HSE06": -4.74, "DD-PBE0": -4.89, "r²SCAN": -5.37, "PBEsol": -2.34}, "core's_part_of_a_in_HSE06_MHz": 4.13, "axial_b_MHz": {"HSE06": -5.23, "DD-PBE0": -5.03, "r²SCAN": -6.07, "PBEsol": -5.82}, "principal_values_in_HSE06_MHz": [-15.2, 0.56, 0.43], "axis_of_b_in_HSE06": "0.59 0.63 -0.50", "quadrupole_coupling_eQVzz/h_MHz": {"HSE06": 2.91, "DD-PBE0": 2.91, "r²SCAN": 2.54, "PBEsol": 2.34}, "η_in_HSE06": 0.89}, {"nucleus": "¹⁷⁷Hf", "count": 1, "place_Å": "0.00 -1.62 3.81", "from_the_nearest_atom_with_the_most_spin_Å": 2.33, "neighbours": "8 O at 2.09 to 2.33 Å", "spin_on_each_atom": {"HSE06": -0.009, "DD-PBE0": -0.009, "r²SCAN": -0.009, "PBEsol": -0.007}, "spin_in_its_sphere_in_HSE06": {"p": -0.001, "d": -0.009}, "isotropic_a_MHz": {"HSE06": -10.6, "DD-PBE0": -10.6, "r²SCAN": -9.41, "PBEsol": -7.56}, "axial_b_MHz": {"HSE06": -0.51, "DD-PBE0": -0.52, "r²SCAN": -0.46, "PBEsol": -0.34}, "principal_values_in_HSE06_MHz": [-11.6, -10.2, -9.9], "axis_of_b_in_HSE06": "0.00 -0.60 0.80"}, {"nucleus": "²⁹Si", "count": 1, "place_Å": "0.00 1.72 5.25", "from_the_nearest_atom_with_the_most_spin_Å": 3.95, "neighbours": "4 O at 1.62 to 1.63 Å", "spin_on_each_atom": {"HSE06": 0.0, "DD-PBE0": 0.0, "r²SCAN": 0.0, "PBEsol": 0.0}, "isotropic_a_MHz": {"HSE06": 1.12, "DD-PBE0": 1.12, "r²SCAN": 1.05, "PBEsol": 0.67}, "axial_b_MHz": {"HSE06": -0.21, "DD-PBE0": -0.21, "r²SCAN": -0.17, "PBEsol": -0.13}, "principal_values_in_HSE06_MHz": [1.35, 1.29, 0.7], "axis_of_b_in_HSE06": "0.00 0.46 0.89"}], "agreement_between_methods": {"about": "Each is against HSE06. The overlap is 1 − Σ|s − s′|/Σ(|s| + |s′|) over all atoms, and is 1 where their spins are the same. The counts and the mean are over the shells above that have a principal value of 5 MHz or more in HSE06, and the mean is of the changes' sizes, in the principal value whose axis lies nearest to that of HSE06's largest. DD-PBE0 has nearly HSE06's share of exact exchange in this host, so their agreement is little test.", "DD-PBE0": {"overlap_of_the_atoms'_spins": 0.98, "shells_with_the_same_sign_of_a": "6 of 6", "same_strongest_shell": true, "mean_change_in_the_largest_principal_value_percent": 2}, "r²SCAN": {"overlap_of_the_atoms'_spins": 0.81, "shells_with_the_same_sign_of_a": "6 of 6", "same_strongest_shell": true, "mean_change_in_the_largest_principal_value_percent": 18}, "PBEsol": {"overlap_of_the_atoms'_spins": 0.66, "shells_with_the_same_sign_of_a": "6 of 6", "same_strongest_shell": true, "mean_change_in_the_largest_principal_value_percent": 30}}, "host_crystal": {"space_group": "I4_1/amd", "primitive_cell_Å": ["3.2906 3.2906 2.9854", "-3.2906 -3.2906 2.9854", "3.2906 -3.2906 -2.9854"], "supercell_matrix": [[3, 1, 1], [-1, 0, 2], [-2, -3, -2]], "nearest_image_Å": 13.7}, "run_times": ["a rough start in PBEsol or PBEsol+U, an HSE06 relaxation, and the couplings in HSE06 and then in the three other methods, in VASP (180 atoms): 8,774 s on 16 vCPUs (AMD EPYC)."]}